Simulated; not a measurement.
{"formula": "CuCo4FeSe8", "space_group": "F-43m", "property": "magnetic ground state among collinear orders", "method": {"name": "r²SCAN", "program": "dft", "known_error": "On insulators without a U in our tests, it told rightly whether a magnet has a net moment or is an antiferromagnet in 124 of 135, missed measured ordered moments by 0.4 μB on average, and gave an order to 9 of 22 that really have none. Its competing phases and elements may have used any of our builds. Put on one zero, their energies agreed within 0.13 meV per atom in nine of ten, but about one magnetic run in fifty ended in another state."}, "notes": ["The moments are spins alone, and a site's is that within a sphere whose radius is about 0.4 of its atom's shortest bond.", "A label such as Se1 counts that element's sites, in the structure's order.", "r²SCAN's large moments can open a gap in a chalcogenide or pnictide of Fe, Co or Ni that is really a metal, as FeSe is, though a real gap may also be over twice as wide."], "caution": "Some of these results are doubtful; see the notes after them.", "structure": {"cell": {"a": 10.016}, "sites": [["Cu", "4a", 0, 0, 0], ["Co", "16e", 0.6268, 0.6268, 0.6268], ["Fe", "4c", 0.25, 0.25, 0.25], ["Se", "16e", 0.3865, 0.3865, 0.3865], ["Se", "16e", 0.862, 0.862, 0.862]], "relaxed_in": "r²SCAN", "starting_structure": "a calculated one, made by putting other elements into a structure from the Materials Project or the Crystallography Open Database and relaxing it with the learned potential PET-OMat"}, "values": {"magnetic_order": "antiferromagnetic", "kind_of_order_is_decided_in_this_method": false, "net_moment_μB_per_formula_unit": 0.0, "site_moments_μB": {"Co": [0.02, -0.02], "Fe": [3.28, -3.28], "Se1": [0.03, -0.03], "Se2": [0.04, -0.04, 0.0]}, "list_of_orders": [{"order": "the ground state's order (spins opposed in half of the Fe–Fe pairs at 7.09 Å)", "energy_meV_per_magnetic_atom": -135}, {"order": "spins opposed in 2/3 of the Fe–Fe pairs at 7.09 Å", "energy_meV_per_magnetic_atom": -72}, {"order": "parallel spins with another filling of the orbitals", "energy_meV_per_magnetic_atom": -14.0}, {"order": "parallel spins", "energy_meV_per_magnetic_atom": 0}]}, "ground_state": {"method": "r²SCAN", "program": "dft", "energy_above_hull_meV_per_atom": 10}, "notes_on_the_results": {"notes": ["By their coarse meshes of k-points, the list's energies can be several meV off.", "The magnetic order is undecided, since the states that were compared may fill their orbitals differently. The values are for the one that ends lowest. Spins are opposed in half of the Fe–Fe pairs at 7.08 Å and in all at 10.02 Å. The spins form alternating (111) layers, 5.8 Å apart. With its spins parallel, the net moment is 3.93 μB per formula unit, which counts the spin outside the spheres too.", "This is the lowest state found from 24 collinear starts. The list's distances and energies, per Fe, are from rougher runs with fewer k-points, on the structure relaxed from parallel spins. With the two compared states relaxed and with the full k-points, this state lies 121 meV per Fe below parallel spins. The list leaves out the state without moments, which lies at +1320. In the list, the states at −72, −14.0 and 0 are metals.", "The starting structure's symmetry leaves electrons in a partly filled degenerate level, which this order's lower symmetry splits. Parallel spins weren't found with it split alike, so the difference between the two isn't a coupling of spins alone."]}}